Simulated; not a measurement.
{"series": "Responses to fields and strains: HfO2 with 1 X on cation sites and 1 anion vacancy, in a cell of 32 formula units, as a (111) film at -3% strain", "what_changes": "the element X", "about": "These values are gathered from the members' own records, and the series may have further members that aren't given here. A pair of members is compared in the methods that have both. The methods disagree on it if two put it in opposite orders, each by more than any stated margin, and it's otherwise too close to tell if one is within that margin. Signs are counted likewise. A percentage is null where the mean size is within the margin. Agreement between methods doesn't show that they're right.", "quantities": [{"quantity": "the polar phase's static permittivity normal to the film", "methods_and_checks": ["DFT, for one domain at 0 K, from structures that the learned potential PET-MAD proposed. Each functional has its own relaxations. Against measurements, the static permittivity of stress-free cells in r²SCAN+rVV10 had errors of −31 to +145% (8 values) in HfO2 and its alloys and −11 to +27% (6 values) in ZrO2 and its alloys."], "members": [{"member": "Sr", "r²SCAN+rVV10": 22.2, "r²SCAN": 23.1, "PBEsol": 23.7, "LDA": 22.3}, {"member": "Mg", "r²SCAN+rVV10": 21.8, "r²SCAN": 22.6, "PBEsol": 23.3, "LDA": 21.9}, {"member": "Ca", "r²SCAN+rVV10": 22.3, "r²SCAN": 23.2, "PBEsol": 23.8, "LDA": 22.4}, {"member": "Ba", "r²SCAN+rVV10": 22.2, "r²SCAN": 23.1, "PBEsol": 23.7, "LDA": 22.2}], "agreement": {"margin": 0.2, "all methods": {"on_each_member's_sign": {"agree": 4, "disagree": 0}, "on_each_pair's_order": {"agree": 3, "disagree": 0, "too_close_to_tell": 3}}, "r²SCAN against r²SCAN+rVV10": {"on_each_member's_sign": {"agree": 4, "disagree": 0}, "on_each_pair's_order": {"agree": 3, "disagree": 0, "too_close_to_tell": 3}, "mean_difference": 0.875, "mean_absolute_difference_as_percent_of_the_mean_size": 4.0, "mean_absolute_difference_in_changes_between_members_as_percent_of_their_mean_size": 20.0}, "PBEsol against r²SCAN+rVV10": {"on_each_member's_sign": {"agree": 4, "disagree": 0}, "on_each_pair's_order": {"agree": 3, "disagree": 0, "too_close_to_tell": 3}, "mean_difference": 1.5, "mean_absolute_difference_as_percent_of_the_mean_size": 6.8, "mean_absolute_difference_in_changes_between_members_as_percent_of_their_mean_size": 0.0}, "LDA against r²SCAN+rVV10": {"on_each_member's_sign": {"agree": 4, "disagree": 0}, "on_each_pair's_order": {"agree": 3, "disagree": 0, "too_close_to_tell": 3}, "mean_difference": 0.075, "mean_absolute_difference_as_percent_of_the_mean_size": 0.3, "mean_absolute_difference_in_changes_between_members_as_percent_of_their_mean_size": 20.0}}}, {"quantity": "the polar phase's e33, in C/m²", "methods_and_checks": ["DFT, for one domain at 0 K, from structures that the learned potential PET-MAD proposed. Each functional has its own relaxations. Signs are for an axis along the polarisation, as counted from the fluorite structure. This quantity wasn't checked against measurements in HfO2 or ZrO2."], "members": [{"member": "Sr", "r²SCAN+rVV10": -2.26, "r²SCAN": -1.96, "PBEsol": -2.17, "LDA": -2.52}, {"member": "Mg", "r²SCAN+rVV10": -1.93, "r²SCAN": -1.69, "PBEsol": -1.85, "LDA": -2.12}, {"member": "Ca", "r²SCAN+rVV10": -2.07, "r²SCAN": -1.79, "PBEsol": -1.96, "LDA": -2.26}, {"member": "Ba", "r²SCAN+rVV10": -2.32, "r²SCAN": -2.03, "PBEsol": -2.26, "LDA": -2.58}], "agreement": {"margin": 0.015, "all methods": {"on_each_member's_sign": {"agree": 4, "disagree": 0}, "on_each_pair's_order": {"agree": 6, "disagree": 0}}, "r²SCAN against r²SCAN+rVV10": {"on_each_member's_sign": {"agree": 4, "disagree": 0}, "on_each_pair's_order": {"agree": 6, "disagree": 0}, "mean_difference": 0.277, "mean_absolute_difference_as_percent_of_the_mean_size": 12.9, "mean_absolute_difference_in_changes_between_members_as_percent_of_their_mean_size": 14.0}, "PBEsol against r²SCAN+rVV10": {"on_each_member's_sign": {"agree": 4, "disagree": 0}, "on_each_pair's_order": {"agree": 6, "disagree": 0}, "mean_difference": 0.085, "mean_absolute_difference_as_percent_of_the_mean_size": 4.0, "mean_absolute_difference_in_changes_between_members_as_percent_of_their_mean_size": 11.8}, "LDA against r²SCAN+rVV10": {"on_each_member's_sign": {"agree": 4, "disagree": 0}, "on_each_pair's_order": {"agree": 6, "disagree": 0}, "mean_difference": -0.225, "mean_absolute_difference_as_percent_of_the_mean_size": 10.5, "mean_absolute_difference_in_changes_between_members_as_percent_of_their_mean_size": 20.6}}}, {"quantity": "the polar phase's d33 with its plane clamped, in pm/V", "methods_and_checks": ["DFT, for one domain at 0 K, from structures that the learned potential PET-MAD proposed. Each functional has its own relaxations. Signs are for an axis along the polarisation, as counted from the fluorite structure. This quantity wasn't checked against measurements in HfO2 or ZrO2."], "members": [{"member": "Sr", "r²SCAN+rVV10": -4.12, "r²SCAN": -4.69, "PBEsol": -4.47, "LDA": -3.97}, {"member": "Mg", "r²SCAN+rVV10": -3.23, "r²SCAN": -3.63, "PBEsol": -3.4, "LDA": -2.94}, {"member": "Ca", "r²SCAN+rVV10": -4.0, "r²SCAN": -4.46, "PBEsol": -4.19, "LDA": -3.69}, {"member": "Ba", "r²SCAN+rVV10": -3.77, "r²SCAN": -4.39, "PBEsol": -4.12, "LDA": -3.51}], "agreement": {"margin": 0.05, "all methods": {"on_each_member's_sign": {"agree": 4, "disagree": 0}, "on_each_pair's_order": {"agree": 6, "disagree": 0}}, "r²SCAN against r²SCAN+rVV10": {"on_each_member's_sign": {"agree": 4, "disagree": 0}, "on_each_pair's_order": {"agree": 6, "disagree": 0}, "mean_difference": -0.512, "mean_absolute_difference_as_percent_of_the_mean_size": 13.6, "mean_absolute_difference_in_changes_between_members_as_percent_of_their_mean_size": 26.6}, "PBEsol against r²SCAN+rVV10": {"on_each_member's_sign": {"agree": 4, "disagree": 0}, "on_each_pair's_order": {"agree": 6, "disagree": 0}, "mean_difference": -0.265, "mean_absolute_difference_as_percent_of_the_mean_size": 7.0, "mean_absolute_difference_in_changes_between_members_as_percent_of_their_mean_size": 24.1}, "LDA against r²SCAN+rVV10": {"on_each_member's_sign": {"agree": 4, "disagree": 0}, "on_each_pair's_order": {"agree": 6, "disagree": 0}, "mean_difference": 0.253, "mean_absolute_difference_as_percent_of_the_mean_size": 6.7, "mean_absolute_difference_in_changes_between_members_as_percent_of_their_mean_size": 17.6}}}, {"quantity": "the tetragonal phase's static permittivity normal to the film, with its fourfold axis at about 55° to the film's normal", "methods_and_checks": ["DFT, for one domain at 0 K, from structures that the learned potential PET-MAD proposed. Each functional has its own relaxations. Against measurements, the static permittivity of stress-free cells in r²SCAN+rVV10 had errors of −31 to +145% (8 values) in HfO2 and its alloys and −11 to +27% (6 values) in ZrO2 and its alloys."], "members": [{"member": "Sr", "note": "In every method the tetragonal cell has distorted with the cell's own period, and only 4 to 11% of the Hf and Zr that could have eight bonds keep them. That can halve its permittivity.", "r²SCAN+rVV10": 19.4, "r²SCAN": 19.6, "PBEsol": 19.7, "LDA": 20.0}, {"member": "Mg", "note": "In every method the tetragonal cell has distorted with the cell's own period, and only 0% of the Hf and Zr that could have eight bonds keep them. That can halve its permittivity.", "r²SCAN+rVV10": 15.1, "r²SCAN": 15.0, "PBEsol": 15.6, "LDA": 15.5}, {"member": "Ca", "note": "In every method the tetragonal cell has distorted with the cell's own period, and only 7% of the Hf and Zr that could have eight bonds keep them. That can halve its permittivity.", "r²SCAN+rVV10": 23.3, "r²SCAN": 24.5, "PBEsol": 26.5, "LDA": 24.3}, {"member": "Ba", "note": "In every method the tetragonal cell has distorted with the cell's own period, and only 26 to 29% of the Hf and Zr that could have eight bonds keep them. That can halve its permittivity.", "r²SCAN+rVV10": 29.1, "r²SCAN": 30.8, "PBEsol": 31.5, "LDA": 28.4}], "agreement": {"margin": 0.3, "all methods": {"on_each_member's_sign": {"agree": 4, "disagree": 0}, "on_each_pair's_order": {"agree": 6, "disagree": 0}}, "r²SCAN against r²SCAN+rVV10": {"on_each_member's_sign": {"agree": 4, "disagree": 0}, "on_each_pair's_order": {"agree": 6, "disagree": 0}, "mean_difference": 0.75, "mean_absolute_difference_as_percent_of_the_mean_size": 3.7, "mean_absolute_difference_in_changes_between_members_as_percent_of_their_mean_size": 13.9}, "PBEsol against r²SCAN+rVV10": {"on_each_member's_sign": {"agree": 4, "disagree": 0}, "on_each_pair's_order": {"agree": 6, "disagree": 0}, "mean_difference": 1.6, "mean_absolute_difference_as_percent_of_the_mean_size": 7.4, "mean_absolute_difference_in_changes_between_members_as_percent_of_their_mean_size": 23.1}, "LDA against r²SCAN+rVV10": {"on_each_member's_sign": {"agree": 4, "disagree": 0}, "on_each_pair's_order": {"agree": 6, "disagree": 0}, "mean_difference": 0.325, "mean_absolute_difference_as_percent_of_the_mean_size": 3.1, "mean_absolute_difference_in_changes_between_members_as_percent_of_their_mean_size": 11.5}}}]}